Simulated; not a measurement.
{"formula": "Y2Au6In", "space_group": "P-3m1", "property": "relaxed structure and formation energy", "method": {"name": "r²SCAN", "program": "our DFT code", "known_error": "On alloys and other crystals with few anions or none in our tests, it missed measured formation enthalpies by 0.05 eV per atom and volumes by 1.5% on average. Its competing phases and elements may have used any of our builds. Put on one zero, their energies agreed within 0.13 meV per atom in nine of ten, but about one magnetic run in fifty ended in another state."}, "notes": ["A learned potential took the relaxation's first steps, and DFT finished it. No distortion of lower symmetry was looked for, except any that an order of spins or orbitals brings, so the crystal may be unstable against one.", "The values with spin–orbit coupling rest on a further run, with no atom moved. All the others leave it out. In our tests on six compounds, our DFT code and VASP differed by 0.01 eV per atom on average in the coupling's effect on the formation energy.", "The hull is built from a list of measured and predicted phases of these elements, in the same method. Most of those were relaxed by a learned potential and then loosely by DFT, which in a few left the potential's cell as it was.", "In our tests the cohesive energies of 22 transition metals missed by 0.4 eV per atom on average, and a compound carries its elements' errors in proportion.", "The states at the Fermi level are averaged over about 0.1 eV.", "The formation energy is relative to hcp Y (ferromagnetic in r²SCAN, unlike the real metal; the moments lower that metal by about 40 meV per Y atom), fcc Au and tetragonal In.", "Our list of phases has no other structure of this formula, so none was compared."], "values": {"formation_energy_eV_per_atom": -0.627, "energy_above_hull_meV_per_atom": 89, "cohesive_energy_eV_per_atom": 4.09, "band_gap_eV": 0.0, "states_at_fermi_level_per_eV_per_atom": 0.4, "unenhanced_sommerfeld_coefficient_mJ_per_K2_per_mol_of_atoms": 0.93, "density_g_per_cm3": 12.86, "volume_Å3_per_atom": 21.15, "magnetic_order": "none", "formation_energy_with_spin_orbit_eV_per_atom": -0.638, "band_gap_with_spin_orbit_eV": 0.0, "states_at_fermi_level_with_spin_orbit_per_eV_per_atom": 0.39, "dimensions_of_bonding": 3, "is_polar": false, "nearest_neighbours_Å": {"Au–In": 2.71, "Y–Au": 3.09}, "neighbours": {"Y": "12 Au (3 at 3.09, 3 at 3.17 and 6 at 3.31 Å)", "Au": "1 In at 2.71 Å, 4 Au (2 at 2.79 and 2 at 2.83 Å) and 4 Y (1 at 3.09, 1 at 3.17 and 2 at 3.31 Å)", "In": "6 Au at 2.71 Å [octahedron, angles 84 to 96°]"}, "shortest_distances_of_other_pairs_Å": {"Y–In": 3.81}, "lowest_mixture_of_other_formulas": [{"formula": "YAu3", "space_group": "Pmmn", "share_of_atoms": 0.635, "formation_energy_eV_per_atom": -0.759, "structure_is_from": "the Materials Project"}, {"formula": "Y4Au10In3", "space_group": "Cmce", "share_of_atoms": 0.27, "formation_energy_eV_per_atom": -0.759, "structure_is_by_analogy": true}, {"formula": "AuIn2", "space_group": "Fm-3m", "share_of_atoms": 0.095, "formation_energy_eV_per_atom": -0.312, "structure_is_from": "the Materials Project"}], "energy_above_that_mixture_meV_per_atom": 89}, "structure": {"cell": {"a": 6.4, "c": 5.366}, "sites": [["Y", "2d", "1/3", "2/3", 0.1694], ["Au", "6i", 0.188, 0.812, 0.6782], ["In", "1a", 0, 0, 0]], "relaxed_in": "r²SCAN", "before_relaxation": {"source": "a guess, made by putting other elements into a known structure and scaling its cell", "space_group": "P-3m1", "cell": {"a": 6.389, "c": 5.461}, "sites": [["Y", "2d", "1/3", "2/3", 0.1709], ["Au", "6i", 0.1866, 0.8134, 0.6777], ["In", "1a", 0, 0, 0]]}}, "notes_on_the_results": {"notes": ["No lower state came from starting with parallel or opposed spins."]}, "run_times": {"relaxation_and_ground_state": ["The learned potential PET-MAD, first guess at the structure, which DFT may not use (9 atoms): 11 s on 4 vCPUs (Intel Xeon).", "Our DFT code, r²SCAN single point, 8 runs (9 atoms): from 7 s (180 k-points, light settings) to 18 s (180 k-points, spin-polarised, light settings) on 4 vCPUs (AMD EPYC), summing to 92 s.", "Our DFT code, r²SCAN single point, 4 runs (18 atoms, spin-polarised, light settings): from 12 s to 18 s (both of those: 144 k-points) on 16 vCPUs (AMD EPYC), summing to 56 s.", "Our DFT code, r²SCAN relaxation (9 atoms, 243 k-points, 5 steps): 7 s on 16 vCPUs (AMD EPYC).", "Our DFT code, r²SCAN single point with band energies (9 atoms, 252 k-points, bands at 148 k-points): 9 s on 16 vCPUs (AMD EPYC).", "Our DFT code, r²SCAN single point with density of states (9 atoms, 150 k-points, 1,200-point k-mesh for the density of states): 9 s on 16 vCPUs (AMD EPYC).", "Our DFT code, r²SCAN+SOC single point with density of states (9 atoms, 150 k-points, 1,200-point k-mesh for the density of states): 27 s on 16 vCPUs (AMD EPYC).", "Together these used 36 vCPU-minutes."]}}